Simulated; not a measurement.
{"formula": "NiTi(PO4)2", "space_group": "P2_1/m", "property": "refractive index and optical absorption", "method": {"name": "r²SCAN+U by independent particles, moved to HSE06's gap, without excitons, local fields, phonons or spin–orbit coupling", "program": "dft", "known_error": "We have no test on magnets, and in our tests on 54 other crystals with direct gaps over 1.2 eV, it missed the refractive index measured below the gap by 3% on average."}, "notes": ["In a magnet one shift for all transitions is crude, and those within an ion's own shell, which colour many such crystals, are missing.", "The onsets share the error of HSE06's gap. In our tests on 44 magnetic insulators of 3d metals, HSE06 missed the measured gap, mostly an edge of absorption, by 0.7 eV on average, and was usually too wide.", "The remaining notes are on the crystal's structure and ground state.", "In our tests on oxides of divalent Mn or Ni, the gap in r²SCAN with a U was mostly too narrow, by up to 1.8 eV.", "r²SCAN+U can choose the wrong magnetic order, or give one to a crystal that really has none."], "values": {"refractive_index_at_long_wavelengths": 1.86, "electronic_permittivity": 3.45, "refractive_index_at_589_nm": 1.9, "refractive_index_at_589_nm_by_polarisation": {"at 33° from a": 1.87, "at 6° from b": 1.87, "at 34° from c": 1.96}, "birefringence_at_long_wavelengths": 0.078, "birefringence_at_589_nm": 0.09, "abbe_number": 25, "onset_of_direct_absorption_at_1_per_μm_eV": 4.28, "onset_above_band_gap_eV": 0.09, "onset_of_direct_absorption_at_10_per_μm_eV": 4.43, "direct_absorption_at_589_nm_per_μm": 0, "efficiency_of_an_ideal_solar_cell_0.5_μm_thick_by_direct_absorption_percent": 0.0}, "structure": {"cell": {"a": 4.815, "b": 5.795, "c": 9.826, "beta": 91.04}, "sites": [["Ni", "2e", 0.0485, 0.25, 0.2726], ["Ti", "2e", 0.4592, 0.25, 0.7728], ["P", "2e", 0.5763, 0.25, 0.0951], ["P", "2e", 0.8798, 0.25, 0.5924], ["O", "2e", 0.1887, 0.25, 0.6323], ["O", "2e", 0.2674, 0.25, 0.1073], ["O", "2e", 0.6539, 0.25, 0.9435], ["O", "2e", 0.8362, 0.25, 0.4423], ["O", "4f", 0.2709, 0.5482, 0.3319], ["O", "4f", 0.2784, 0.5412, 0.8313]], "relaxed_in": "r²SCAN+U (U = 2.4 eV on Ni and 1.4 eV on Ti)", "starting_structure": "a calculated one from the Materials Project"}, "ground_state": {"method": "r²SCAN+U", "program": "dft", "energy_above_hull_meV_per_atom": 32, "magnetic_order": "antiferromagnetic"}, "notes_on_the_results": {"notes": ["Every transition is moved up by 1.08 eV, which makes the least direct gap 4.19 eV, as in HSE06. That is also its band gap, to within 0.02 eV.", "The transition across r²SCAN+U's least direct gap is forbidden or nearly so: its Kane energy 2|p|²/m is under 0.01 eV. The first transition at that point whose mean Kane energy is 1 eV or more lies 2.30 eV higher.", "The polarisations' onsets lie close together: their spread, from where one reaches 1 per μm to where all do, is 0.05 eV.", "Up to 11 eV, the mean ε₂, smoothed by 0.1 eV, has peaks of 2.7 at 5.0 eV, 2.5 at 6.4 eV and 2.2 at 8.0 eV.", "The remaining notes are on the crystal's structure and ground state.", "Another structure of this formula, one from the Materials Project in space group R3, lies 8 meV per atom below the crystal."]}, "run_times": {"this_property": ["HSE06 single point with band energies (48 atoms, 12 k-points, bands at 5 k-points, spin-polarised): 63 s on 32 vCPUs (AMD EPYC).", "r²SCAN+U single point with independent-particle optics (48 atoms, 72 k-points, 36-point k-mesh for the optics, 342 bands, k·p interpolation between the k-points, spin-polarised): 3.1 min on 16 vCPUs (AMD EPYC).", "r²SCAN+U single point with independent-particle optics (48 atoms, 72 k-points, 1 k-point for the optics, 110 empty bands, spin-polarised): 3.2 min on 16 vCPUs (AMD EPYC).", "Together these used 2.3 vCPU-hours."]}}